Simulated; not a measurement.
{"what": "the Hf 4f XPS line, atom by atom", "series": ["the Hf 4f line in this stack, by the atom's bonds and depth, with typical atoms of the commonest and the most unlike bondings"], "stack": "monoclinic HfO₂(010) between W(110) electrodes", "model": "The clean cell has 243 atoms and an area of 107 Å², with sides of 10.6 and 10.2 Å. It repeats the electrode and the oxide with no vacuum, so it's a shorted capacitor with two interfaces, whose outer planes of metal are 21.1 Å apart. The electrode is 5 atomic planes of bcc W(110). It's strained by +1.9% and −1.6% in the plane, to fit the oxide, which has r²SCAN's lattice. The oxide has its exact formula, with no further oxygen for the electrode. From interface 1 to 2, its planes of 8 cations have 8, 16, 16, 16, 16, 16, 16 and 8 O atoms before, between and after them. The learned potential PET-MAD annealed its faces from 2200 K, with springs that kept the electrode whole and the layers from mixing. r²SCAN took the lowest of 3 such stacks, tried 14 local disturbances on it (none of the last round lowered it by over 0.06 eV), and relaxed its atoms and period. It is one model, and a real interface has many structures.", "method": "XPS binding energies by ΔSCF in VASP 6.6.1, with plane waves to 420 eV and PAW potentials, in the meta-GGA r²SCAN, the meta-GGA LAK and the GGA PBEsol, each self-consistent. A binding energy is the total energy with one core electron taken from one atom, less the ground state's, with the atoms held. The valence electrons relax about the hole. The hole is spherical and has no spin, and the other core electrons are frozen, so there are no multiplets, spin–orbit splittings, satellites or widths. The structures were relaxed beforehand in our DFT code's r²SCAN. The runs have the one k-point (¼, ¼, 0), 0.2 eV of Gaussian smearing and no spin. The electron goes to the Fermi level, so the cell stays neutral. The hole's periodic images are removed by this study's own model of a Gaussian charge between grounded plates, with the oxide's calculated optical permittivity. The metal's electrons screen the hole, partly on its own atom, whose gain is counted in the bands within about 1 eV of the Fermi level. Holes are made only in the metal and within about 5.5 Å of it, since in so small a cell a further one and its images can pull the oxide's conduction band down to the Fermi level. The PAW files are Hf_sv_GW, O and W_sv_GW. Where mixing didn't settle, a run went on by direct minimisation, and any error from FEXCP is that first try's.", "known_errors": "Against measurements, this study's HSE06 values (r²SCAN's at metals) were off on average by 0.32 eV (28.4%) in 55 shifts of atoms at interfaces or defects (with the right sign in 50 of the 51 of 0.3 eV or more), 0.33 eV (12.1%) in 16 shifts between layers (with the right sign in 16 of the 16 of 0.3 eV or more) and 0.42 eV (42% of a typical shift of 1 eV) in 38 lines counted from another element's or from a metal's Fermi level. Our marks are 25% with nine right signs in ten for each of the first two groups, and 0.5 eV for the third. By those, the first misses. Without GeO₂'s values, whose miss led us to change Ge's PAW file, the first group was 0.29 eV (26.6%) off, and the first misses. 49 more measured values have no calculated one. A measured peak's assignment to a bonding is itself often inferred, and some were measured on another shell, as Ga's and Ge's 3d. As a test of the frozen core, HSE06's shifts between gas molecules were set against all-electron ΔSCF in PySCF: Hf 4f was, on average over 3 shifts, 0.29 eV (21%) too large. The oxide's binding energies include this model's interface dipole, and are probably too high: against 18 measurements, such stacks' barriers for electrons in our DFT code's HSE06 were 0.8 eV off on average (25%) with oxidised interfaces and 1.3 eV (42%) with stoichiometric ones, mostly too low. In r²SCAN, in two stacks on Ru, a 4 × 4 mesh of k-points lowered the metal's line by 0.12 to 0.13 eV, which can be most of a metal atom's shift, and six of the oxide's by up to 0.06 eV (6% of a shift of 1 eV). In four stacks, twice the area moved eight of the oxide's lines by −0.07 to +0.12 eV. It raised most those whose hole draws part of an electron into the oxide, as happens where the barrier is low. ", "notes": ["No value is given where the hole and its periodic images pull an empty level of the oxide down to the Fermi level, and so draw electrons from the metal, which sudden photoemission need not do. That is so in r²SCAN, LAK and PBEsol for Hf205 and Hf208.", "A hole within 3.5 Å of the metal can take much of an electron from it. Its value is then that of this well-screened state, which lies up to about 1 eV under the poorly screened one, may hold only part of the line's intensity, and doesn't count in a mean line. That is so in r²SCAN, LAK and PBEsol for Hf88, Hf84, Hf85, Hf89, Hf228 and Hf235."], "conventions": "A shift is positive where the binding energy is higher, and counts from a layer's mean line in the clean stack: Hf 4f from that of the monoclinic HfO₂(010). A mean line is that of the layer's regular inner atoms, with their mean initial state and the mean screening of up to three of them. In the oxide they are those 3 to 5.5 Å from the metal, which screens them more than it would a thick film, and so unevenly that this zero is uncertain by a few tenths of an eV. A shift's initial-state part is that of the core's Kohn–Sham level in the ground state, and its final-state part is the rest, which comes from how the hole is screened. Each binding energy is calculated as a difference from the same line in a gas. A shift uses no measured value. Bader charges are our DFT code's, in r²SCAN, without the hole. Atoms keep their numbers in the clean stack. A depth counts from the plane that divides two layers, which an interface's own atoms can lie on either side of.", "mean_lines": [{"line": "Hf 4f", "layer": "monoclinic HfO₂(010)", "inner_atoms": 13, "of_which_a_hole_counts_in_the_mean": 0, "shift_eV": "the zero", "standard_deviation_of_their_initial_state_shifts_in_PBEsol_eV": 0.19}], "atoms_with_a_hole": [{"atom": "Hf84", "place": "2.5 Å into the monoclinic HfO₂(010) from the electrode's outer plane at interface 1", "bonds_angstrom": {"O80": 2.021, "O92": 2.072, "O82": 2.091, "O97": 2.132, "O100": 2.503, "W67": 2.921}, "bader_charge": 2.24, "Hf 4f binding energy from the Fermi level, less that of gaseous HfF₄ from the vacuum, eV": {"r²SCAN": -9.77, "LAK": -9.7, "PBEsol": -9.58}, "its_gain_of_electrons_with_the_hole_in_r²SCAN": 0.47}, {"atom": "Hf85", "place": "2.7 Å into the monoclinic HfO₂(010) from the electrode's outer plane at interface 1", "bonds_angstrom": {"O76": 2.011, "O93": 2.039, "O81": 2.104, "O101": 2.187, "O96": 2.204}, "bader_charge": 2.4, "Hf 4f binding energy from the Fermi level, less that of gaseous HfF₄ from the vacuum, eV": {"r²SCAN": -9.09, "LAK": -9.0, "PBEsol": -8.99}, "its_gain_of_electrons_with_the_hole_in_r²SCAN": 0.59}, {"atom": "Hf89", "place": "3.0 Å into the monoclinic HfO₂(010) from the electrode's outer plane at interface 1", "bonds_angstrom": {"O103": 2.026, "O105": 2.031, "O93": 2.111, "O99": 2.172, "W63": 3.027, "W66": 3.604, "W62": 3.607}, "bader_charge": 2.28, "Hf 4f binding energy from the Fermi level, less that of gaseous HfF₄ from the vacuum, eV": {"r²SCAN": -9.08, "LAK": -9.0, "PBEsol": -8.92}, "its_gain_of_electrons_with_the_hole_in_r²SCAN": 0.66}, {"atom": "Hf88", "place": "3.1 Å into the monoclinic HfO₂(010) from the electrode's outer plane at interface 1", "bonds_angstrom": {"O104": 1.991, "O82": 2.0, "O92": 2.071, "O83": 2.075, "O102": 2.137, "O98": 2.309}, "bader_charge": 2.59, "Hf 4f binding energy from the Fermi level, less that of gaseous HfF₄ from the vacuum, eV": {"r²SCAN": -8.85, "LAK": -8.73, "PBEsol": -8.81}, "its_gain_of_electrons_with_the_hole_in_r²SCAN": 0.42}, {"atom": "Hf205", "place": "5.5 Å into the monoclinic HfO₂(010) from the electrode's outer plane at interface 2", "bonds_angstrom": {"O189": 2.014, "O194": 2.111, "O200": 2.147, "O217": 2.161, "O224": 2.167, "O220": 2.247, "O199": 2.284}, "bader_charge": 2.72}, {"atom": "Hf208", "place": "5.1 Å into the monoclinic HfO₂(010) from the electrode's outer plane at interface 2", "bonds_angstrom": {"O218": 2.06, "O200": 2.091, "O196": 2.145, "O212": 2.161, "O222": 2.166, "O224": 2.191, "O192": 2.2}, "bader_charge": 2.72}, {"atom": "Hf228", "place": "2.7 Å into the monoclinic HfO₂(010) from the electrode's outer plane at interface 2", "bonds_angstrom": {"O212": 2.033, "O236": 2.04, "O225": 2.04, "O223": 2.256, "O243": 2.491, "W11": 3.231}, "bader_charge": 2.33, "Hf 4f binding energy from the Fermi level, less that of gaseous HfF₄ from the vacuum, eV": {"r²SCAN": -9.22, "LAK": -9.13, "PBEsol": -9.09}, "its_gain_of_electrons_with_the_hole_in_r²SCAN": 0.51}, {"atom": "Hf235", "place": "2.6 Å into the monoclinic HfO₂(010) from the electrode's outer plane at interface 2", "bonds_angstrom": {"O238": 2.031, "O227": 2.094, "O223": 2.101, "O214": 2.163, "O236": 2.331, "W1": 3.039, "W2": 3.184}, "bader_charge": 2.33, "Hf 4f binding energy from the Fermi level, less that of gaseous HfF₄ from the vacuum, eV": {"r²SCAN": -9.4, "LAK": -9.32, "PBEsol": -9.24}, "its_gain_of_electrons_with_the_hole_in_r²SCAN": 0.69}], "PBEsol's initial-state shifts of all the Hf atoms, with no hole": [{"layer": "monoclinic HfO₂(010)", "bonded_to": "five O", "atoms": 1, "mean_eV": -0.05}, {"layer": "monoclinic HfO₂(010)", "bonded_to": "six O", "atoms": 6, "mean_eV": -0.07, "range_eV": [-0.27, 0.2]}, {"layer": "monoclinic HfO₂(010)", "bonded_to": "seven O", "atoms": 42, "mean_eV": -0.01, "range_eV": [-0.57, 0.28]}, {"layer": "monoclinic HfO₂(010)", "bonded_to": "six O and one W", "atoms": 1, "mean_eV": -0.13}, {"layer": "monoclinic HfO₂(010)", "bonded_to": "five O and one W", "atoms": 3, "mean_eV": -0.38, "range_eV": [-0.62, -0.19]}, {"layer": "monoclinic HfO₂(010)", "bonded_to": "five O and two W", "atoms": 1, "mean_eV": -0.26}, {"layer": "monoclinic HfO₂(010)", "bonded_to": "four O and three W", "atoms": 2, "mean_eV": 0.17, "range_eV": [0.08, 0.26]}], "median minutes for one hole on 32 CPUs, with each functional starting from the last one's orbitals": {"PBEsol": 22.4, "r²SCAN": 14.0, "LAK": 13.0}, "run_times": ["single points of the ground state in VASP, in PBEsol, then r²SCAN, then LAK (243 atoms): 2,683 s on 32 vCPUs (AMD EPYC).", "single points with a core hole in VASP, in PBEsol, then r²SCAN, then LAK, 8 runs (243 atoms): 1,557 to 8,876 s each on 32 vCPUs (AMD EPYC, Intel Xeon)."]}